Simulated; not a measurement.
{"formula": "VRuSb", "space_group": "F-43m", "property": "Mössbauer parameters", "of": {"nucleus": "121Sb"}, "method": {"name": "r²SCAN", "program": "dft", "known_error": "In our tests its isomer shifts missed 16 measured ones by 0.5 mm/s on average, and its quadrupole couplings missed 83 measured ones of various elements, three of them Sb's, by 10% in the median."}, "notes": ["The parameters are for atoms at rest. Velocities are for the γ ray of 37.13 keV.", "The isomer shift is against InSb, from the density at the nucleus by a straight line that is fitted to the measured shifts of 16 sites. In our tests that line put InSb itself at +0.47 mm/s, and not at zero. How well it ranks similar crystals hasn't been tested.", "The values leave out spin–orbit coupling."], "caution": "The crystal's structure or ground state is in some doubt; see the notes after the results.", "structure": {"cell": {"a": 6.007}, "sites": [["V", "4a", 0, 0, 0], ["Ru", "4c", 0.25, 0.25, 0.25], ["Sb", "4b", 0.5, 0.5, 0.5]], "relaxed_in": "r²SCAN", "starting_structure": "a calculated one from the Materials Project"}, "values": {"sites": {"Sb": {"isomer_shift_mm_per_s": 2.8, "quadrupole_coupling_mm_per_s": 0}}}, "ground_state": {"method": "r²SCAN", "program": "dft", "energy_above_hull_meV_per_atom": 14, "magnetic_order": "none"}, "notes_on_the_results": {"notes": ["By Löwdin's projections, Sb's valence shell holds 1.51 s and 3.59 p electrons. These counts move charge from anions to cations, so they compare only between sites with like neighbours, and to about 0.03 electron. In a few test crystals an s electron was worth about −19 mm/s of shift, and a p electron +1.", "The remaining notes are on the crystal's structure and ground state.", "In r²SCAN, a gap as narrow as this crystal's is often half the real one, or less."]}, "run_times": {"this_property": ["r²SCAN single point with electric field gradients (3 atoms, 9×9×9 k-mesh): 5 s on 4 vCPUs (AMD EPYC).", "r²SCAN single point (3 atoms, 9×9×9 k-mesh): 5 s on 4 vCPUs (AMD EPYC).", "Together these used 40 vCPU-seconds."]}}